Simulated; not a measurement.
{"formula": "Y2Pt4CuAs3", "space_group": "P-4m2", "property": "optical response and colour of a metal", "method": {"name": "r²SCAN", "program": "dft", "known_error": "In our tests on 21 metals, its reflectance near 633 nm missed the measured one by 4 percentage points in the median, but by 19 to 28 in copper, TiN and AuAl₂, and in an earlier test by 38 in VN."}, "notes": ["The spectrum is that of independent particles, without local fields or spin–orbit coupling. The free electrons' damping isn't calculated, but taken as 0.1 eV. The transitions between bands are smeared by 0.1 eV, and their lifetimes, which would smooth peaks and dips, are left out.", "A reflectance is a flat surface's at normal incidence, and the colour is that of its mirror reflection in daylight. They and ε are means over polarisations. The film is free-standing and has that mean ε, and the sunlight is AM1.5G. The sphere is far smaller than the wavelength, and a value for a range is a mean over photon energy.", "The lowest plasmon is taken as the first energy at which ε₁ rises through zero with an ε₂ under 2, or under 5 if that zero is sharp. The strongest peak of energy loss can lie far higher. Over 8 eV ε₁ often grazes zero, so the plasmon can be many eV wide, and another zero could have counted. Its energy hasn't been tested against measurement."], "values": {"unscreened_plasma_energy_of_free_electrons_eV": 3.68, "least_unscreened_plasma_energy_over_polarisations_eV": 2.82, "polarisation_of_plasmon_and_onset": "across c", "lowest_plasmon_eV": 14.66, "interband_onset_eV": null, "reflectance_percent": {"450 nm": 43, "550 nm": 44, "633 nm": 47, "650 nm": 47}, "permittivity_at_633_nm": {"ε1": 2.8, "ε2": 16}, "interband_ε2": {"0.5 eV": 75, "0.75 eV": 39, "1 eV": 19, "1.25 eV": 17, "1.5 eV": 18, "2 eV": 16, "3 eV": 12, "5 eV": 7.6}, "colour_CIELAB": {"L*": 73, "a*": 1, "b*": 2, "C*": 2}, "sunlight_absorbed_by_an_opaque_piece_percent": 48, "daylight_through_a_10_nm_film_percent": 31, "width_of_hyperbolic_range_eV": 0.0, "absorption_of_a_small_sphere_in_water_um2_per_um3": {"400 to 700 nm": 16, "700 to 1350 nm": 7.5}, "mean_interband_ε2_from_800_to_2500_nm": 30}, "structure": {"cell": {"a": 4.274, "c": 10.022}, "sites": [["Y", "2g", 0, 0.5, 0.2464], ["Pt", "1a", 0, 0, 0], ["Pt", "1b", 0.5, 0.5, 0], ["Pt", "2g", 0, 0.5, 0.6256], ["Cu", "1c", 0.5, 0.5, 0.5], ["As", "1d", 0, 0, 0.5], ["As", "2g", 0, 0.5, 0.8634]], "relaxed_in": "r²SCAN", "starting_structure": "a guess, made by putting other elements into a known structure and scaling its cell"}, "ground_state": {"method": "r²SCAN", "program": "dft", "energy_above_hull_meV_per_atom": 150, "magnetic_order": "none"}, "notes_on_the_results": {"notes": ["The free electrons' plasma energy is 3.68 eV (4.0 across c and 2.8 along c). The plasmon is given for light polarised across c, where the crystal conducts best. That polarisation's ε₁ first rises through zero at 1.25 eV, but with an ε₂ of 13 that is too damped to count as a plasmon. The lowest zero that is sharp, or has little loss, is the plasmon at 14.66 eV.", "For light polarised across c, the ε₂ of the transitions between bands is already over 1 at 0.3 eV, the lowest energy that is looked at, so no onset is given. A clear window, in which it stays under 1 just above the plasmon, is looked for only where the plasmon lies under 5 eV.", "At 633 nm, by axis, ε is 4.2 + 16i across c and −0.23 + 16i along c. Depending on the polarisation, it reflects 46% across c and 50% along c, a contrast of 4 points.", "The absorption of a small sphere of it in water has no strong, clear peak between 0.5 and 5 eV, but rises to 53 μm² per μm³ by 5 eV. The sphere's plasmon needs ε₁ near −3.5 and a small ε₂.", "From 1.35 eV to 2.27 eV, ε₁ is negative for one polarisation and positive for another, and that is the widest of several such stretches. But to count as hyperbolic it has to be larger in size than ε₂ in both, and no such range is 0.05 eV wide. Within that stretch it comes nearest at 1.61 eV, where ε is 4.5 + 15i across c and −6.4 + 21i along c."]}, "run_times": {"this_property": ["r²SCAN single point with independent-particle optics (10 atoms, 294 k-points, 147-point k-mesh for the optics, 166 bands, k·p interpolation between the k-points): 1.8 min on 4 vCPUs (Intel Xeon)."]}}